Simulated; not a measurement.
{"formula": "C15H10N2O2S", "space_group": "Cc", "property": "spin–orbit splittings at the band edges", "method": {"name": "r²SCAN with spin–orbit coupling", "program": "dft", "known_error": "In our tests on 11 semiconductors with no atom heavier than tellurium, r²SCAN's split-off energies were typically 5% under the measured ones (in Carrier and Wei, arXiv:cond-mat/0403409), while its gaps are usually too narrow, and its spin splittings have had only one test against measurement (Sakano et al., arXiv:1205.3005)."}, "notes": ["The bands, and so the gap, were made self-consistent with spin–orbit coupling, with no atom moved.", "Coordinates of k are in the reciprocal axes of the conventional cell.", "The remaining notes are on the crystal's structure and ground state.", "In a crystal of molecules, the gap in r²SCAN+rVV10 was typically 35 to 45% narrower than by G₀W₀ in our tests."], "values": {"r²SCAN_gap_without_the_coupling_eV": 3.02, "r²SCAN_gap_with_the_coupling_eV": 3.02, "valence_top_at": "zone-boundary point k = (0, 1, 0)", "conduction_bottom_at": "near k = (0.25, 0.08, −0.25)", "valence_spin_splitting_meV": 0, "valence_spin_splitting_coefficient_α_eV_Å": "under 0.05", "conduction_spin_splitting_meV": 0}, "structure": {"cell": {"a": 10.568, "b": 15.269, "c": 8.41, "beta": 109.67}, "sites": [["C", "4a", 0, -0.0027, 0], ["C", "4a", 0.016, 0.2913, 0.3681], ["C", "4a", 0.0451, 0.2818, 0.5413], ["C", "4a", 0.1817, 0.4092, 0.0791], ["C", "4a", 0.1938, 0.4998, 0.5971], ["C", "4a", 0.2074, 0.0797, 0.6001], ["C", "4a", 0.2707, 0.3535, 0.194], ["C", "4a", 0.2957, 0.4619, 0.7307], ["C", "4a", 0.3194, 0.1215, 0.8604], ["C", "4a", 0.3509, 0.1318, 0.0343], ["C", "4a", 0.3715, 0.3918, 0.3275], ["C", "4a", 0.3836, 0.482, 0.345], ["C", "4a", 0.403, 0.1601, 0.7792], ["C", "4a", 0.4636, 0.1802, 0.1231], ["C", "4a", 0.4786, 0.3513, 0.4684], ["H", "4a", 0.0777, 0.2609, 0.3038], ["H", "4a", 0.1014, 0.3817, 0.9744], ["H", "4a", 0.131, 0.0239, 0.3671], ["H", "4a", 0.1322, 0.2441, 0.6138], ["H", "4a", 0.1226, 0.458, 0.5056], ["H", "4a", 0.2609, 0.2831, 0.1798], ["H", "4a", 0.2861, 0.1035, 0.0968], ["H", "4a", 0.3052, 0.3913, 0.7448], ["H", "4a", 0.4721, 0.461, 0.0948], ["H", "4a", 0.4868, 0.191, 0.2571], ["O", "4a", 0.0464, 0.0838, 0.0736], ["O", "4a", 0.5099, 0.2754, 0.498], ["N", "4a", 0.1057, 0.0475, 0.4661], ["N", "4a", 0.21, 0.0757, 0.756], ["S", "4a", 0.3381, 0.1373, 0.5633]], "relaxed_in": "r²SCAN+rVV10", "starting_structure": "a measured one from the Crystallography Open Database"}, "ground_state": {"method": "r²SCAN+rVV10", "program": "dft", "energy_above_hull_meV_per_atom": 220, "magnetic_order": "none"}, "notes_on_the_results": {"notes": ["Without the coupling, neither edge is a threefold level that lies clear of the other bands, so no split-off energy is given.", "Spins at the valence edge: the band's two branches lie within 1 meV of each other. Near the zone-boundary point k = (0, 1, 0) they have no splitting that is linear in k, or one with a coefficient under 0.05 eV Å.", "Spins at the conduction edge: the band's two branches lie within 1 meV of each other. The edge is a valley away from the k-points at which time reversal makes them meet, so it has no linear coefficient.", "The remaining notes are on the crystal's structure and ground state.", "Its volume ends 6% smaller than in the measured structure from which it began. The calculation leaves out thermal and zero-point expansion."]}, "run_times": {"this_property": ["r²SCAN single point, 2 runs (60 atoms): 10 s (18 k-points) and 32 s (80 k-points) on 16 vCPUs.", "r²SCAN single point with band energies, 2 runs (60 atoms, 18 k-points): 17 s (bands at 20 k-points) and 68 s (bands at 44 k-points) on 16 vCPUs.", "r²SCAN+SOC single point with band energies (60 atoms, 18 k-points, with a search for the band edges over many further k-points): 2.4 min on 16 vCPUs (AMD EPYC).", "Together these used 73 vCPU-minutes."]}}